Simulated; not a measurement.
{"material": "amorphous SiO₂/largely crystalline HfO₂ with an oxide layer of 75% Ga and 25% Ti", "family": "dipole layers between amorphous silica and largely crystalline hafnia", "design": {"dopant": "Ga", "codopant": "Ti", "share": 25}, "added_cations_1e14_per_cm2": {"Ga": 5.44, "Ti": 1.81}, "method": "Learned potentials made this structure. NEP89 quenched the two films, and PET-MAD relaxed them, and then, with every mass set to 25 u, melted the middle of the stack at 5000 K, held it at 3200 K for 4.5 ps, cooled it to 1400 K in 9 ps and then to 100 K, and relaxed it. r²SCAN at 500 eV (PAW, Γ point, dipole correction) then relaxed it for up to 12 steps, towards 0.12 eV/Å. Atoms tagged 0 stayed where the potentials put them, and those tagged 2 moved as one body. The undoped stacks' and crystalline oxides' values were calculated beforehand in the DFT code, with the same PAW files. A threshold shift is the vacuum step of a blank, which is the same stack with a layer of HfO₂, less this stack's.", "check_against_measurements": "This method missed its check: for six elements, differences between mean shifts were 0.32 V off, where 0.25 was allowed and predicting no change gives 0.44. That supports a large change's direction, and not its size. The other quantities are unchecked. No measured shift was compared for Ga. Measured with Ti alone, in other stacks: about +0.25 V for 1 nm of its oxide (Maeng et al., Applied Physics Letters 96, 082905, 2010).", "limits": "There is no silicon channel, gate metal or fixed charge, and the layer was put at the interface by hand. The potentials have no explicit long-range electrostatics. PET-MAD's energies favour large dipoles more than r²SCAN's do, so it probably exaggerates differences between layers. The slab's free faces can set its gap. The melt's height is fixed by an assumed volume for each oxide, which the added thickness mostly repeats.", "note": "This is one small glass. Its step scatters from glass to glass by 0.6 to 1.2 V, depending on the layer, so only the mean of many is a prediction. A state's shares are as the DFT code divides it among the atoms, and another division would give other shares.", "zero_of_the_shifts": "The blank only adds HfO₂ to HfO₂, which should shift nothing, yet its vacuum step lies 0.26 ± 0.05 V from that of the stack with no layer, for an unknown cause. So the zero of these shifts is unsure by about that much, and those from the blank were mostly more negative than the measured ones.", "threshold_shift_of_all_cells_V": {"mean": 0.077, "standard_error": 0.066, "cells": 128, "mean_from_the_stack_with_no_layer": 0.342}, "r2SCAN": {"vacuum_step_hafnia_less_silica_eV": -3.205, "slab_gap_eV": 2.927, "highest_filled_state_shares": {"O": 0.95, "Si": 0.04, "Hf": 0.0, "Ga": 0.01, "Ti": 0.0}, "lowest_empty_state_shares": {"O": 0.22, "Si": 0.0, "Hf": 0.06, "Ga": 0.01, "Ti": 0.71}, "threshold_shift_V": 1.617, "largest_force_left_eV_per_angstrom": 0.117, "dopants": {"Ga": {"effective_coordination_number": 3.99, "oxygen_bond_angstrom": 1.861, "share_of_its_oxygens_on_Si": 0.48, "share_of_its_oxygens_on_Hf": 0.38}, "Ti": {"effective_coordination_number": 4.11, "oxygen_bond_angstrom": 1.85, "share_of_its_oxygens_on_Si": 0.0, "share_of_its_oxygens_on_Hf": 0.62}}, "Si_O_Si_bridges": 43, "oxygens_on_one_Si": 11, "O_O_bonds": 0}, "structure_from_the_learned_potentials": {"cell_angstrom": [10.5, 10.5, 29.0], "elements": "O Si O O Si O O O O O O O Si Si O O Si Si O O Si O O O O O O Si Si O Si Si O Si Si Si O Si O O O Si Si O O O O O Si Si O O Si Si O O O O O O Si O O O O Si O O O O Si O O O O Hf O O Hf O O O O O O O Hf O O O O O O Hf O O O O Hf O O O Hf Hf O O Hf Hf O O O O O O O O Hf O Hf O Hf Hf O Hf O Hf O Hf O Hf Hf O Hf O O Hf O Hf Hf O O Hf O Hf Ga O Ga O O O O O Ga O Ti O O O Ga Ti O O Ga O Ga", "tags": "111010100010011100000100100111111011000101011111000100100001010010110010122222112211112221212122112212111122211111121222122221212111212122211211111111111111111111111", "positions_angstrom": [[0.784, 6.122, 11.65], [1.706, 7.466, 11.794], [10.246, 0.407, 10.869], [10.174, 3.996, 5.384], [7.534, 0.265, 15.336], [6.128, 1.006, 5.862], [5.641, 1.387, 10.378], [4.032, 7.667, 8.485], [0.287, 7.834, 7.7], [8.171, 8.088, 8.05], [1.549, 3.718, 15.364], [9.475, 1.37, 5.775], [5.433, 10.312, 6.756], [3.545, 3.718, 9.592], [9.692, 8.332, 10.037], [7.847, 9.699, 11.202], [9.619, 8.668, 8.45], [2.504, 10.096, 7.018], [2.319, 4.42, 5.763], [2.261, 8.677, 6.216], [0.765, 8.012, 6.156], [7.284, 7.184, 10.22], [1.303, 0.606, 6.645], [10.314, 9.224, 5.545], [8.754, 7.583, 12.464], [5.412, 8.695, 6.439], [7.575, 3.194, 5.686], [4.04, 6.374, 13.582], [3.999, 1.044, 10.725], [4.102, 2.385, 12.075], [7.476, 2.382, 13.2], [8.668, 0.592, 10.93], [10.289, 4.237, 10.015], [4.936, 7.294, 7.181], [4.98, 3.775, 12.0], [0.969, 4.575, 11.122], [6.409, 2.52, 7.988], [6.594, 1.3, 9.05], [6.242, 6.45, 7.628], [2.372, 4.506, 10.347], [8.523, 5.543, 8.608], [8.366, 8.159, 11.018], [10.264, 0.127, 6.429], [8.109, 1.25, 9.56], [4.9, 4.188, 10.426], [2.539, 0.72, 11.703], [6.554, 4.39, 16.15], [6.459, 3.45, 12.569], [9.132, 2.937, 6.093], [0.816, 5.0, 6.016], [6.099, 10.469, 8.239], [2.23, 7.982, 10.353], [6.217, 2.586, 6.363], [9.75, 4.507, 8.482], [3.266, 6.354, 14.999], [9.269, 3.171, 7.697], [0.504, 5.069, 7.614], [4.152, 6.164, 6.305], [0.719, 6.55, 5.452], [4.188, 9.869, 10.417], [3.755, 4.588, 6.535], [3.075, 7.116, 12.549], [2.544, 9.824, 8.61], [3.454, 4.271, 8.099], [0.903, 8.653, 12.589], [7.463, 6.754, 8.621], [8.544, 3.305, 14.066], [8.364, 1.633, 12.126], [3.888, 0.28, 6.615], [4.923, 3.544, 6.037], [3.349, 8.786, 9.526], [9.679, 10.195, 7.892], [8.068, 6.504, 14.842], [2.715, 2.427, 21.596], [10.489, 2.419, 21.79], [4.119, 7.668, 22.086], [2.747, 0.67, 23.547], [7.999, 0.671, 23.547], [10.143, 4.361, 18.018], [0.659, 1.215, 13.574], [10.483, 5.915, 21.795], [7.993, 4.17, 23.562], [1.392, 7.566, 19.303], [6.728, 0.472, 19.41], [6.675, 7.933, 19.42], [4.177, 9.375, 18.121], [9.366, 4.166, 22.086], [2.743, 4.167, 23.556], [0.308, 0.664, 23.606], [6.146, 2.728, 18.373], [2.706, 5.913, 21.599], [5.969, 7.748, 16.571], [7.956, 5.913, 21.6], [7.877, 6.174, 19.526], [7.966, 2.429, 21.6], [10.489, 9.414, 21.787], [3.509, 1.736, 17.696], [3.816, 7.588, 19.966], [1.456, 2.418, 23.178], [7.996, 7.666, 23.551], [3.348, 2.096, 9.6], [5.554, 7.673, 23.616], [5.099, 7.476, 18.216], [10.48, 0.54, 17.959], [9.592, 4.093, 16.142], [8.768, 4.24, 19.775], [4.119, 4.17, 22.086], [6.708, 2.421, 23.183], [5.235, 9.418, 21.794], [3.784, 4.12, 19.93], [9.19, 0.635, 19.933], [1.375, 0.764, 19.417], [0.963, 1.593, 16.538], [1.315, 3.95, 19.158], [6.194, 5.574, 18.613], [0.304, 7.667, 23.611], [5.203, 0.662, 18.09], [5.559, 0.67, 23.608], [9.371, 7.664, 22.083], [5.552, 4.17, 23.615], [8.055, 9.392, 19.527], [4.125, 0.672, 22.082], [2.744, 7.666, 23.553], [6.703, 5.919, 23.186], [5.24, 2.422, 21.793], [7.879, 2.254, 19.465], [5.232, 5.921, 21.8], [2.533, 9.343, 19.378], [2.713, 9.417, 21.598], [2.509, 5.836, 19.392], [0.141, 7.743, 17.454], [9.381, 2.379, 18.159], [1.455, 9.414, 23.178], [10.42, 7.874, 15.538], [7.965, 9.417, 21.599], [2.702, 2.386, 19.514], [0.301, 4.165, 23.612], [9.376, 0.666, 22.081], [6.706, 9.418, 23.18], [3.201, 1.734, 14.506], [1.308, 9.441, 17.672], [1.452, 5.914, 23.182], [9.144, 7.712, 20.048], [10.301, 2.359, 14.955], [6.574, 7.664, 14.907], [9.014, 0.912, 15.717], [0.912, 10.418, 12.136], [1.195, 5.802, 17.383], [9.25, 9.343, 17.895], [7.756, 9.205, 14.758], [5.417, 7.202, 13.655], [9.195, 6.176, 17.996], [9.257, 7.87, 14.158], [6.87, 1.261, 14.212], [2.714, 2.392, 16.008], [1.111, 3.558, 12.39], [4.322, 4.853, 13.01], [6.472, 0.284, 16.584], [2.321, 2.208, 12.864], [5.443, 4.259, 17.476], [3.959, 0.724, 19.97], [3.845, 3.896, 16.516], [8.107, 4.743, 15.242], [3.761, 5.991, 17.838], [2.52, 5.242, 16.135]]}, "structure_after_r2SCAN": {"cell_angstrom": [10.5, 10.5, 29.0], "elements": "O Si O O Si O O O O O O O Si Si O O Si Si O O Si O O O O O O Si Si O Si Si O Si Si Si O Si O O O Si Si O O O O O Si Si O O Si Si O O O O O O Si O O O O Si O O O O Si O O O O Hf O O Hf O O O O O O O Hf O O O O O O Hf O O O O Hf O O O Hf Hf O O Hf Hf O O O O O O O O Hf O Hf O Hf Hf O Hf O Hf O Hf O Hf Hf O Hf O O Hf O Hf Hf O O Hf O Hf Ga O Ga O O O O O Ga O Ti O O O Ga Ti O O Ga O Ga", "tags": "111010100010011100000100100111111011000101011111000100100001010010110010122222112211112221212122112212111122211111121222122221212111212122211211111111111111111111111", "positions_angstrom": [[0.839, 5.989, 11.652], [1.733, 7.347, 11.75], [10.264, 0.293, 10.773], [10.174, 3.996, 5.384], [7.628, 0.087, 15.204], [6.128, 1.006, 5.862], [5.671, 1.336, 10.395], [4.032, 7.667, 8.485], [0.287, 7.834, 7.7], [8.171, 8.088, 8.05], [1.621, 3.547, 15.173], [9.475, 1.37, 5.775], [5.433, 10.312, 6.756], [3.56, 3.617, 9.542], [9.693, 8.27, 10.027], [7.848, 9.652, 11.16], [9.619, 8.668, 8.45], [2.504, 10.096, 7.018], [2.319, 4.42, 5.763], [2.261, 8.677, 6.216], [0.765, 8.012, 6.156], [7.24, 7.165, 10.202], [1.303, 0.606, 6.645], [10.314, 9.224, 5.545], [8.721, 7.476, 12.393], [5.412, 8.695, 6.439], [7.575, 3.194, 5.686], [4.096, 6.25, 13.469], [4.023, 0.95, 10.651], [4.069, 2.263, 12.01], [7.484, 2.24, 13.12], [8.694, 0.519, 10.854], [10.269, 4.186, 10.01], [4.936, 7.294, 7.181], [4.97, 3.638, 11.945], [0.955, 4.443, 11.108], [6.409, 2.52, 7.988], [6.594, 1.3, 9.05], [6.242, 6.45, 7.628], [2.371, 4.296, 10.378], [8.523, 5.543, 8.608], [8.348, 8.111, 10.973], [10.264, 0.127, 6.429], [8.119, 1.228, 9.528], [4.909, 4.085, 10.387], [2.521, 0.6, 11.558], [6.624, 4.213, 15.983], [6.436, 3.295, 12.54], [9.132, 2.937, 6.093], [0.816, 5.0, 6.016], [6.099, 10.469, 8.239], [2.195, 7.971, 10.335], [6.217, 2.586, 6.363], [9.75, 4.507, 8.482], [3.343, 6.254, 14.901], [9.269, 3.171, 7.697], [0.504, 5.069, 7.614], [4.152, 6.164, 6.305], [0.719, 6.55, 5.452], [4.243, 9.788, 10.388], [3.755, 4.588, 6.535], [3.138, 7.023, 12.452], [2.544, 9.824, 8.61], [3.454, 4.271, 8.099], [0.893, 8.498, 12.578], [7.463, 6.754, 8.621], [8.568, 3.158, 13.969], [8.43, 1.541, 12.074], [3.888, 0.28, 6.615], [4.923, 3.544, 6.037], [3.337, 8.758, 9.504], [9.679, 10.195, 7.892], [8.2, 6.362, 14.724], [2.727, 2.203, 21.396], [10.501, 2.195, 21.59], [4.131, 7.445, 21.886], [2.759, 0.446, 23.346], [8.011, 0.447, 23.347], [10.204, 4.144, 17.852], [0.682, 1.009, 13.456], [10.495, 5.692, 21.595], [8.005, 3.946, 23.361], [1.454, 7.361, 19.121], [6.766, 0.255, 19.246], [6.742, 7.721, 19.172], [4.23, 9.164, 17.913], [9.378, 3.942, 21.886], [2.755, 3.944, 23.356], [0.32, 0.44, 23.405], [6.208, 2.508, 18.179], [2.718, 5.689, 21.398], [6.02, 7.521, 16.349], [7.968, 5.689, 21.4], [7.919, 5.958, 19.32], [7.978, 2.205, 21.4], [10.502, 9.19, 21.587], [3.593, 1.545, 17.51], [3.872, 7.374, 19.768], [1.469, 2.194, 22.978], [8.008, 7.443, 23.351], [3.414, 1.994, 9.496], [5.566, 7.449, 23.416], [5.156, 7.267, 17.991], [10.521, 0.341, 17.727], [9.682, 3.943, 15.984], [8.816, 4.022, 19.603], [4.131, 3.946, 21.885], [6.72, 2.198, 22.983], [5.248, 9.194, 21.594], [3.839, 3.904, 19.745], [9.231, 0.417, 19.736], [1.419, 0.578, 19.202], [1.01, 1.456, 16.377], [1.382, 3.719, 18.973], [6.237, 5.358, 18.43], [0.316, 7.443, 23.41], [5.267, 0.441, 17.906], [5.571, 0.446, 23.408], [9.383, 7.441, 21.883], [5.564, 3.946, 23.414], [8.105, 9.181, 19.315], [4.137, 0.448, 21.882], [2.756, 7.442, 23.353], [6.715, 5.695, 22.986], [5.252, 2.198, 21.593], [7.92, 2.04, 19.265], [5.244, 5.697, 21.599], [2.589, 9.149, 19.164], [2.725, 9.193, 21.397], [2.57, 5.622, 19.181], [0.2, 7.53, 17.302], [9.419, 2.176, 17.977], [1.468, 9.19, 22.978], [10.538, 7.66, 15.397], [7.977, 9.193, 21.398], [2.751, 2.171, 19.309], [0.314, 3.941, 23.412], [9.388, 0.442, 21.88], [6.718, 9.194, 22.98], [3.208, 1.486, 14.363], [1.365, 9.242, 17.488], [1.464, 5.69, 22.982], [9.184, 7.501, 19.855], [10.356, 2.224, 14.755], [6.698, 7.5, 14.702], [9.099, 0.74, 15.59], [0.936, 10.236, 11.995], [1.27, 5.581, 17.231], [9.304, 9.125, 17.696], [7.863, 9.048, 14.62], [5.514, 7.004, 13.488], [9.257, 5.958, 17.826], [9.404, 7.744, 14.009], [6.911, 1.101, 14.13], [2.768, 2.198, 15.837], [1.031, 3.397, 12.375], [4.297, 4.702, 12.956], [6.576, 0.059, 16.463], [2.291, 2.049, 12.736], [5.496, 4.043, 17.288], [3.989, 0.489, 19.779], [3.92, 3.708, 16.295], [8.188, 4.61, 15.11], [3.822, 5.767, 17.648], [2.58, 5.05, 15.931]]}, "run_times": ["melt and quench of 2 cells with the learned potential PET-MAD, 64 runs (165 atoms): 2,139 to 5,651 s each on 4 vCPUs (AMD EPYC, Intel Xeon).", "r²SCAN relaxation, 128 runs (165 atoms): 107 to 778 s each on 16 vCPUs (AMD EPYC, Intel Xeon).", "HSE06 single point, 4 runs (165 atoms): 545 to 797 s each on 16 vCPUs (AMD EPYC)."]}